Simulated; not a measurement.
{"formula": "WFeB", "space_group": "P-62m", "property": "orbital make-up of the electronic states", "method": {"name": "r²SCAN, with Löwdin's projections of the states", "program": "our DFT code", "known_error": "In our tests on 61 crystals, our DFT code and VASP agreed within 0.05 eV on a centre and 1 point on a share nine times in ten, but another choice of orbitals often changes a share by 10 to 60% of itself, and typically moves a centre by 0.1 eV, or by 0.3 for an early metal's d and 0.7 for a metal's p."}, "notes": ["Our DFT code projects the states on free atoms' orbitals, made orthogonal by Löwdin's method, and our own script averages over energy, so counts and shares are approximate.", "A shell's centre is the mean energy of the middle 80% of its filled states, over all its element's atoms, and its marks are the means around their 10% and 90% points. Its count includes its share of the bonds, so a formally empty shell has one too.", "Energies are from the Fermi level, and states are counted down to −12 eV, or −17 for W 5d and B 2p. A shell may have gaps between its marks, so its centre is a mean and needn't be a level. Weight in a distant band can pull a mark far out, and the centre too.", "Densities of states are of both spins, and are converged to about 5%, except beside narrow peaks and in dips. Those at the Fermi level are averaged over about 0.1 eV, so beside a steep edge they take in its tail.", "The rest of the states lies in shells that aren't named, such as most elements' outer s, or in no orbital, as between the atoms. Most metals' empty p shells aren't projected on, so their neighbours' counts and shares take in part of that weight.", "These states are calculated without spin–orbit coupling, which would split W 5d.", "The remaining notes are on the crystal's structure and ground state.", "r²SCAN puts the magnetic metals Cr, Fe and Co too low in energy beside many of their compounds, so one that has been made can seem unstable, most of all where that element is among its competing phases.", "r²SCAN can give a metal moments that are too large, or that the real one lacks, and can choose the wrong order."], "caution": "The crystal's structure or ground state is in some doubt; see the notes after the results.", "structure": {"cell": {"a": 5.912, "c": 3.097}, "sites": [["W", "3f", 0.4088, 0, 0], ["Fe", "3g", 0.7509, 0, 0.5], ["B", "1a", 0, 0, 0], ["B", "2d", "1/3", "2/3", 0.5]], "relaxed_in": "r²SCAN", "starting_structure": "a calculated one from the Open Quantum Materials Database"}, "values": {"filled_shells": {"W 5d": {"electrons_per_atom": 4.9, "centre_eV": -3.97, "lower_mark_eV": -7.7, "upper_mark_eV": -1.2}, "Fe 3d": {"electrons_per_atom": 6.8, "centre_eV": -2.95, "lower_mark_eV": -5.6, "upper_mark_eV": -0.9}, "B 2p": {"electrons_per_atom": 2.7, "centre_eV": -4.78, "lower_mark_eV": -7.4, "upper_mark_eV": -2.1}}, "states_at_the_fermi_level_per_eV_per_atom": 0.36, "mean_states_per_eV_per_atom_in_ranges_from_the_fermi_level": {"−1.5 to 0 eV": 0.54, "−0.3 to 0 eV": 0.29, "0 to 0.3 eV": 0.43, "0 to 1.5 eV": 0.64}, "shares_at_the_fermi_level_percent": {"Fe 3d": 50, "W 5d": 38, "B 2p": 8, "the rest": 4}, "states_at_the_fermi_level_per_eV_per_atom_of_its_element": {"W 5d": 0.41, "Fe 3d": 0.54, "B 2p": 0.086}}, "ground_state": {"method": "r²SCAN", "program": "our DFT code", "energy_above_hull_meV_per_atom": 29, "magnetic_order": "antiferromagnetic"}, "notes_on_the_results": {"notes": ["Within 1.5 eV of the Fermi level the density of states, per eV and atom and averaged over about 0.1 eV, is highest (0.87) at +1.45 eV. Within 1.5 eV of the Fermi level it is lowest (0.26) at −0.25 eV.", "The remaining notes are on the crystal's structure and ground state.", "Another structure of this formula, one from the Materials Project in space group Pnma, lies 15 meV per atom below the crystal.", "A non-collinear magnetic order, of which none was calculated, is likely to be lower.", "In its magnetic order, a distortion shifts atoms by up to 0.01 Å, which is averaged out in the structure that is given."]}, "run_times": {"this_property": ["Our DFT code, r²SCAN single point with density of states (18 atoms, 264 k-points, 1,617-point k-mesh for the density of states, spin-polarised): 6.9 min on 16 vCPUs (Intel Xeon)."]}}